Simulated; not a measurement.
{"series": "Permittivity and gap: perovskite BaZrO₃ with 1 Zn for Zr and 2 M for Zr in 8 formula units, in the lowest arrangement found, stress-free", "what_changes": "M", "about": "These values are gathered from the members' own records, and the series may have further members that aren't given here. A pair of members is compared in the methods that have both. The methods disagree on it if two put it in opposite orders, each by more than any stated margin, and it's otherwise too close to tell if one is within that margin. Signs are counted likewise. A percentage is null where the mean size is within the margin. Agreement between methods doesn't show that they're right.", "quantities": [{"quantity": "1000 over the mean static permittivity", "methods_and_checks": ["DFT in VASP at 0 K, in small ordered cells, from structures that the learned potential PET-MAD proposed. Each functional has its own relaxations. A ferroelectric cell's permittivity is that of one frozen domain. So a dopant or strain that makes it more polar can lower it here, and yet raise it at room temperature, by bringing the Curie point nearer. No such permittivity has a check against measurements. Of the checks against measurements that bear on such cells, r²SCAN+rVV10 passed 2 and missed 1, as the members' records say. It missed the check of changes with doping and alloying. A doped cell is one arrangement in one shape of cell, either of which can decide the sign of a change."], "members": [{"member": "Nb", "note": "As the cell repeats, its added Zn and Nb atoms form endless sheets of sites under 4 Å apart. Its own record lists a doubt.", "r²SCAN+rVV10": 14.2, "PBEsol": 12.3, "LDA": 15.7}, {"member": "Ta", "note": "As the cell repeats, its added Zn and Ta atoms form endless sheets of sites under 4 Å apart. Its own record lists a doubt.", "r²SCAN+rVV10": 18.7, "PBEsol": 15.7, "LDA": 18.4}], "agreement": {"margin": 0.4, "all methods": {"on_each_member's_sign": {"agree": 2, "disagree": 0}, "on_each_pair's_order": {"agree": 1, "disagree": 0}}, "PBEsol against r²SCAN+rVV10": {"on_each_member's_sign": {"agree": 2, "disagree": 0}, "on_each_pair's_order": {"agree": 1, "disagree": 0}, "mean_difference": -2.45, "mean_absolute_difference_as_percent_of_the_mean_size": 14.9, "mean_absolute_difference_in_changes_between_members_as_percent_of_their_mean_size": 24.4}, "LDA against r²SCAN+rVV10": {"on_each_member's_sign": {"agree": 2, "disagree": 0}, "on_each_pair's_order": {"agree": 1, "disagree": 0}, "mean_difference": 0.6, "mean_absolute_difference_as_percent_of_the_mean_size": 5.5, "mean_absolute_difference_in_changes_between_members_as_percent_of_their_mean_size": 40.0}}}, {"quantity": "the permittivity between fields of ±1 MV/cm along the most polarisable axis", "methods_and_checks": ["DFT in VASP at 0 K, in small ordered cells, from structures that the learned potential PET-MAD proposed. Each functional has its own relaxations. For such cells it has no check against measurements. A doped cell is one arrangement in one shape of cell, either of which can decide the sign of a change."], "members": [{"member": "Nb", "note": "As the cell repeats, its added Zn and Nb atoms form endless sheets of sites under 4 Å apart. Its own record lists a doubt.", "r²SCAN+rVV10": 67.9, "PBEsol": 77.7, "LDA": 63.3}, {"member": "Ta", "note": "As the cell repeats, its added Zn and Ta atoms form endless sheets of sites under 4 Å apart. Its own record lists a doubt.", "r²SCAN+rVV10": 54.3, "PBEsol": 64.1, "LDA": 56.2}], "agreement": {"margin": 1.9, "all methods": {"on_each_member's_sign": {"agree": 2, "disagree": 0}, "on_each_pair's_order": {"agree": 1, "disagree": 0}}, "PBEsol against r²SCAN+rVV10": {"on_each_member's_sign": {"agree": 2, "disagree": 0}, "on_each_pair's_order": {"agree": 1, "disagree": 0}, "mean_difference": 9.8, "mean_absolute_difference_as_percent_of_the_mean_size": 16.0, "mean_absolute_difference_in_changes_between_members_as_percent_of_their_mean_size": 0.0}, "LDA against r²SCAN+rVV10": {"on_each_member's_sign": {"agree": 2, "disagree": 0}, "on_each_pair's_order": {"agree": 1, "disagree": 0}, "mean_difference": -1.35, "mean_absolute_difference_as_percent_of_the_mean_size": 5.3, "mean_absolute_difference_in_changes_between_members_as_percent_of_their_mean_size": 47.8}}}, {"quantity": "the gap, in eV", "methods_and_checks": ["DFT in VASP at 0 K, in small ordered cells, from structures that the learned potential PET-MAD proposed. Each functional has its own relaxations, but for the hybrids and any G₀W₀, which are on the r²SCAN+rVV10 structures. Of the checks against measurements that bear on such cells, HSE06 passed 1 and missed none, as the members' records say. A doped cell is one arrangement in one shape of cell, either of which can decide the sign of a change."], "members": [{"member": "Nb", "note": "As the cell repeats, its added Zn and Nb atoms form endless sheets of sites under 4 Å apart. Its own record lists a doubt.", "r²SCAN+rVV10": 2.54, "PBEsol": 2.1, "LDA": 2.01, "HSE06": 3.69, "dielectric-dependent hybrid": 3.95}, {"member": "Ta", "note": "As the cell repeats, its added Zn and Ta atoms form endless sheets of sites under 4 Å apart. Its own record lists a doubt.", "r²SCAN+rVV10": 2.83, "PBEsol": 2.34, "LDA": 2.23, "HSE06": 3.98, "dielectric-dependent hybrid": 4.27}], "agreement": {"margin": 0.02, "all methods": {"on_each_member's_sign": {"agree": 2, "disagree": 0}, "on_each_pair's_order": {"agree": 1, "disagree": 0}}, "PBEsol against r²SCAN+rVV10": {"on_each_member's_sign": {"agree": 2, "disagree": 0}, "on_each_pair's_order": {"agree": 1, "disagree": 0}, "mean_difference": -0.465, "mean_absolute_difference_as_percent_of_the_mean_size": 17.3, "mean_absolute_difference_in_changes_between_members_as_percent_of_their_mean_size": 17.2}, "LDA against r²SCAN+rVV10": {"on_each_member's_sign": {"agree": 2, "disagree": 0}, "on_each_pair's_order": {"agree": 1, "disagree": 0}, "mean_difference": -0.565, "mean_absolute_difference_as_percent_of_the_mean_size": 21.0, "mean_absolute_difference_in_changes_between_members_as_percent_of_their_mean_size": 24.1}, "HSE06 against r²SCAN+rVV10": {"on_each_member's_sign": {"agree": 2, "disagree": 0}, "on_each_pair's_order": {"agree": 1, "disagree": 0}, "mean_difference": 1.15, "mean_absolute_difference_as_percent_of_the_mean_size": 42.8, "mean_absolute_difference_in_changes_between_members_as_percent_of_their_mean_size": 0.0}, "dielectric-dependent hybrid against r²SCAN+rVV10": {"on_each_member's_sign": {"agree": 2, "disagree": 0}, "on_each_pair's_order": {"agree": 1, "disagree": 0}, "mean_difference": 1.42, "mean_absolute_difference_as_percent_of_the_mean_size": 53.1, "mean_absolute_difference_in_changes_between_members_as_percent_of_their_mean_size": 10.3}}}]}